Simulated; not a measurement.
{"formula": "Cs2RbLuF6", "space_group": "Fm-3m", "property": "spin–orbit splittings at the band edges", "method": {"name": "r²SCAN with spin–orbit coupling", "program": "dft", "known_error": "In our tests on 11 semiconductors with no atom heavier than tellurium, r²SCAN's split-off energies were typically 5% under the measured ones (in Carrier and Wei, arXiv:cond-mat/0403409), while its gaps are usually too narrow, and its spin splittings have had only one test against measurement (Sakano et al., arXiv:1205.3005)."}, "notes": ["The bands, and so the gap, were made self-consistent with spin–orbit coupling, with no atom moved.", "The crystal has an inversion, which with time reversal keeps every level twofold, so no band's spins are split.", "r²SCAN puts lutetium's filled 4f level too high, so it may form the valence top here or mix into it, where a real crystal's doesn't.", "The remaining notes are on the crystal's structure and ground state.", "r²SCAN puts Lu's filled 4f levels above fluorine's 2p band, so a fluoride's gap can be too narrow in r²SCAN. In our tests two Lu fluorides' gaps lay 1.2 to 1.3 eV under those with Y in place of Lu, against 0.2 to 0.3 in HSE06.", "The gap of a halide in r²SCAN is typically 25 to 35% too narrow, by our tests."], "caution": "Some of these results are doubtful; see the notes after them.", "structure": {"cell": {"a": 9.575}, "sites": [["Cs", "8c", 0.25, 0.25, 0.25], ["Rb", "4a", 0, 0, 0], ["Lu", "4b", 0.5, 0.5, 0.5], ["F", "24e", 0.278, 0, 0]], "relaxed_in": "r²SCAN", "starting_structure": "a calculated one from the Open Quantum Materials Database"}, "values": {"r²SCAN_gap_without_the_coupling_eV": 5.96, "r²SCAN_gap_with_the_coupling_eV": 5.31, "valence_top_at": "Γ", "conduction_bottom_at": "Γ", "valence_spin_splitting_meV": 0, "valence_spin_splitting_coefficient_α_eV_Å": 0, "conduction_spin_splitting_meV": 0, "conduction_spin_splitting_coefficient_α_eV_Å": 0}, "ground_state": {"method": "r²SCAN", "program": "dft", "energy_above_hull_meV_per_atom": 7, "magnetic_order": "none"}, "notes_on_the_results": {"notes": ["Without the coupling, the valence edge at Γ is a threefold level. With it, the second pair of levels there lies 103 meV lower than the first, and the third 103 meV lower. The closest fit to one threefold level has a split-off energy of 103 meV, with the reverse of the coupling's sign in p orbitals. That doesn't count as a value, since without the coupling another level lies only 283 meV beyond it, and may be among those pairs.", "Without the coupling, the conduction edge isn't a threefold level that lies clear of the other bands, so it gets no split-off energy.", "The remaining notes are on the crystal's structure and ground state.", "The crystal lies 7 meV per atom above another structure of this formula, one from our own calculations in space group R-3."]}, "run_times": {"this_property": ["r²SCAN+SOC single point with band energies (10 atoms, 4×4×4 k-mesh, with a search for the band edges over many further k-points): 11 s on 16 vCPUs (Intel Xeon)."]}}